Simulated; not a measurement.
{"formula": "C15H12O2", "space_group": "P2_1", "property": "effective masses", "method": {"name": "r²SCAN+rVV10 without spin–orbit coupling or phonons, as the bare bands' conductivity masses, averaged over each edge's carriers at 300 K", "program": "The DFT code and BoltzTraP2 26.3.1"}, "notes": ["A carrier's mass is the harmonic mean over directions.", "The distance to the next band is the least at one k-point, among the states within 0.1 eV of the edge.", "A density-of-states mass gives the effective density of states at 300 K, and can lie under the conductivity mass where a band isn't parabolic.", "Coordinates of k are in the reciprocal axes of the conventional cell.", "The remaining notes are on the crystal's structure and ground state.", "In a crystal of molecules, the gap in r²SCAN+rVV10 was typically 35 to 45% narrower than by G₀W₀ in our tests."], "caution": "Some of these results are doubtful; see the notes after them.", "structure": {"cell": {"a": 5.493, "b": 7.577, "c": 12.745, "beta": 93.88}, "sites": [["C", "2a", 0.0094, 0, 0.4621], ["C", "2a", 0.0156, 0.9548, 0.268], ["C", "2a", 0.0514, 0.8032, 0.1947], ["C", "2a", 0.0741, 0.0268, 0.8884], ["C", "2a", 0.1119, 0.163, 0.8184], ["C", "2a", 0.1085, 0.9861, 0.5649], ["C", "2a", 0.1132, 0.1221, 0.2171], ["C", "2a", 0.1295, 0.929, 0.3788], ["C", "2a", 0.1318, 0.5288, 0.0535], ["C", "2a", 0.2511, 0.8039, 0.1332], ["C", "2a", 0.2951, 0.6687, 0.0636], ["C", "2a", 0.3319, 0.9025, 0.5862], ["C", "2a", 0.3514, 0.8424, 0.4009], ["C", "2a", 0.3655, 0.1, 0.1818], ["C", "2a", 0.4522, 0.8298, 0.5038], ["H", "2a", -0.0053, 0.1528, 0.1468], ["H", "2a", 0.0093, 0.0405, 0.6281], ["H", "2a", 0.1119, 0.2363, 0.2691], ["H", "2a", 0.1643, 0.566, 0.5537], ["H", "2a", 0.18, 0.4746, 0.7261], ["H", "2a", 0.1653, 0.4225, -0.0007], ["H", "2a", 0.2051, 0.92, 0.8969], ["H", "2a", 0.2726, 0.1619, 0.7734], ["H", "2a", 0.4089, 0.8896, 0.6665], ["H", "2a", 0.3762, 0.2608, 0.4806], ["H", "2a", 0.445, 0.7811, 0.3379], ["H", "2a", 0.4535, 0.6752, 0.0177], ["O", "2a", 0.4214, 0.9403, 0.1397], ["O", "2a", 0.4778, 0.7117, 0.8152]], "relaxed_in": "r²SCAN+rVV10", "starting_structure": "a measured one from the Crystallography Open Database"}, "values": {"electron_mass_mₑ": 2.9, "electron_masses_by_direction_mₑ": {"at 7° from a": 2.4, "along b": 2.4, "at 7° from the normal to the ab plane": 4.7}, "electron_density_of_states_mass_mₑ": 2.5, "effective_density_of_conduction_states_at_300_K_per_cm3": 9.6e+19, "conduction_bottom_at": "zone-boundary point k = (0, 0, 0.5)", "distance_to_the_next_conduction_band_eV": 0.06, "hole_mass_mₑ": 8.3, "hole_masses_by_direction_mₑ": {"normal to the bc plane": 4.9, "along b": 7.9, "along c": 34}, "hole_density_of_states_mass_mₑ": 11, "effective_density_of_valence_states_at_300_K_per_cm3": 9.3e+20, "valence_top_at": "zone-boundary point k = (0.5, 0, −0.5)", "distance_to_the_next_valence_band_eV": 0.0}, "ground_state": {"method": "r²SCAN+rVV10", "program": "dft", "energy_above_hull_meV_per_atom": 177, "magnetic_order": "none"}, "notes_on_the_results": {"notes": ["The valence band comes within 0.02 eV of its top at the zone-boundary point k = (0, 0, 0.5) too.", "The remaining notes are on the crystal's structure and ground state.", "Its volume ends 8% smaller than in the measured structure from which it began. The calculation leaves out thermal and zero-point expansion."], "on_the_method": {"known_error": "We have no test on crystals of molecules or on bands as narrow as its holes', whose masses depend strongly on the functional, and whose real carriers often hop as small polarons."}}, "run_times": {"this_property": ["r²SCAN+rVV10 single point with band energies, 6 runs (58 atoms, 24 k-points): from 11 s (bands at 1 k-point) to 69 s (bands at 320 k-points) on 16 vCPUs, summing to 4.2 min.", "BoltzTraP2, band interpolation and Boltzmann transport (58 atoms, 11 bands, 327 irreducible k-points): 5 s on 4 vCPUs (AMD EPYC).", "Together these used 67 vCPU-minutes."]}}